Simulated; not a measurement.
{"formula": "Ga4Sb3As", "space_group": "I-42m", "property": "point defect", "of": {"defect": "Mg on Ga's site"}, "method": {"name": "r²SCAN+rVV10 supercell at one k-point, searched from several starting structures in PBEsol, corrected for its size, and set against HSE06's band edges", "program": "VASP 6.6.1, with our DFT code for the band edges and the permittivity, and pydefect 0.10.1 for the correction", "known_error": "Twenty-four acceptors' levels were 0.26 eV from measured ones on average, and mostly too deep; formation energies were 0.5 eV off for Schottky and Frenkel pairs, nearly all in halides, and a like calculation of neutral oxygen vacancies was 0.8 eV off."}, "notes": ["Charges from +1 to −1 were calculated, in a supercell of 48 atoms whose images lie 11.2 Å apart. There, at one mean-value k-point, away from Γ, VASP relaxed six defect structures with PBEsol, and then, with r²SCAN+rVV10, the best at each charge that the defect held. A relaxation stops, often at its first step in the second functional, once it is predicted to gain under 4 meV more in the first or 8 meV in the second, and that gain is counted. One that runs out of steps may have up to 50 meV left. The size correction (after Kumagai and Oba) uses a static permittivity of 14.6, from our DFT code's perturbation theory with r²SCAN. That functional gives this crystal a direct gap of only 0.52 eV, so the permittivity is a rough one, from a coarse k-mesh that avoids the points of high symmetry.", "Only the nearest neighbours are listed, so longer bonds may be left out.", "The remaining notes are on the crystal's structure and ground state.", "Without spin–orbit coupling, a narrow gap in r²SCAN+rVV10 of a compound of Sb, Te, Hg or Tl can be too wide as well as too narrow.", "With spin–orbit coupling a gap in r²SCAN+rVV10 is usually too narrow, so it needn't be nearer the real one than the gap without."], "structure": {"cell": {"a": 5.991, "c": 11.97}, "sites": [["Ga", "8i", 0.2371, 0.2371, 0.3794], ["Sb", "2a", 0, 0, 0], ["Sb", "4d", 0, 0.5, 0.25], ["As", "2b", 0, 0, 0.5]], "relaxed_in": "r²SCAN+rVV10", "starting_structure": "a calculated one from the Open Quantum Materials Database"}, "values": {"host_band_gap_eV": 0.87, "stable_charges": [0, -1], "transition_levels": [{"charges": "0/-1", "above_valence_band_eV": 0.02, "below_conduction_band_eV": 0.85, "kind": "shallow acceptor"}], "formation_energy_with_fermi_level_at_valence_band_top_eV": {"0": 0.92, "-1": 0.94}, "formation_energy_with_fermi_level_in_mid_gap_eV": 0.5, "growth_for_these_energies": {"favours_the_defect": "most", "chemical_potentials_from_elements_at_0_K_eV": {"Mg": -0.99, "Ga": -0.41}, "in_equilibrium_with": ["the phases into which the crystal would decompose, in its place", "elemental Sb", "solid GaSb from the Materials Project", "solid Mg₃As₂ from the Materials Project"]}}, "ground_state": {"method": "r²SCAN+rVV10", "program": "our DFT code", "energy_above_hull_meV_per_atom": 15, "magnetic_order": "none"}, "notes_on_the_results": {"notes": ["Aligned by the mean electrostatic potential, HSE06's valence-band top lies 0.14 eV below r²SCAN+rVV10's, and its conduction-band bottom 0.23 eV above r²SCAN+rVV10's, whose gap is 0.50 eV with the supercell's settings. These values leave out spin–orbit coupling, which narrows the ground state's gap by 0.19 eV. Unless it is said below, a deep level stays put while those edges move, so its depth changes by that edge's shift.", "The level (0/−1) is shallow: no deeper state of its hole was found by a search that began in PBEsol, and a hydrogen-like model with a calculated band mass of 0.32 free-electron masses binds it by roughly 0.021 eV.", "At a charge of −1, it has 1 As at 2.54 Å and 3 Sb at 2.71 to 2.74 Å, where Ga had 1 As at 2.47 Å and 3 Sb at 2.63 to 2.65 Å.", "These energies put the crystal 15 meV per atom above its competing phases of other formulas, which is within the functional's error, so it is taken as level with them, which narrows the chemical potentials' range or fixes them."]}, "run_times": {"this_property": ["Our DFT code, r²SCAN single point, 2 runs (8 atoms): 8 s (75 k-points) and 8 s (200 k-points) on 4 vCPUs (Intel Xeon 6975P-C).", "Our DFT code, r²SCAN single point with band energies, 3 runs (8 atoms): from 7 s (147 k-points, bands at 3 k-points) to 19 s (147 k-points, bands at 70 k-points) on 4 vCPUs, summing to 34 s.", "Our DFT code, HSE06 single point with band energies (8 atoms, 75 k-points, bands at 1 k-point): 43 s on 16 vCPUs (AMD EPYC).", "Our DFT code, r²SCAN DFPT permittivity and Born charges with their ground state (8 atoms, 75 k-points): 12 min on 4 vCPUs (AMD EPYC).", "Our DFT code, r²SCAN DFPT Γ-point phonons with their ground state (8 atoms, 75 k-points): 5.8 min on 16 vCPUs (AMD EPYC).", "pydefect, finite-size charge corrections, 5 runs: 2 s each on 4 vCPUs, summing to 10 s.", "Its runs, timed or not, include those on the perfect crystal, and any on an element, but not those behind its hull of competing phases."]}}